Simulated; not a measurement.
{"formula": "YCoC2", "space_group": "Amm2", "property": "surface energy and work function", "of": {"face": "(0 1 1)", "terminations": ["Y, with C at 0.55 Å beneath it as cut", "Co, with C at 0.55 Å beneath it as cut"]}, "method": {"name": "r²SCAN on a slab", "program": "dft", "known_error": "In our r²SCAN tests, work functions were 0.2 eV too low on average and up to 0.7 (37 faces of 16 crystals), and five elements' mean surface energies within 21% of measurement; compounds' are untested."}, "notes": ["Those differ slightly, which adds to the error of any difference between the runs, and can by itself fail a check.", "The slab has no spin, so any moment that Co would take up at the face is left out.", "The surface stress is rough: in our test on one face of a metal, it went from 0.8 to 1.9 N/m with the mesh and the thickness.", "The cut breaks 30.0 Y–Co (2.91 to 2.95 Å), 15.0 Y–C (2.63 Å) and 7.5 Co–C (1.92 Å) bonds per nm², for the two new faces together.", "The slab's two sides differ, so its energy and stress are their means, and any pair of numbers is in the order of the terminations.", "The slab is bare and stoichiometric. A learned potential (PET-OMat) chose its cut and starting positions, from which r²SCAN relaxed it, with its middle held. A reconstruction may have been missed, and no other thickness was tried.", "The remaining notes are on the crystal's structure and ground state.", "The crystal lies 5 meV per atom above another structure of this formula, one built by analogy with a form of SmCoC₂, in space group Cc.", "r²SCAN puts the magnetic metals Cr, Fe and Co too low in energy beside many of their compounds, so one that has been made can seem unstable, most of all where that element is among its competing phases."], "caution": "Some of these results are doubtful; see the notes after them.", "structure": {"cell": {"a": 3.582, "b": 4.473, "c": 5.958}, "sites": [["Y", "2a", 0, 0, 0], ["Co", "2b", 0.5, 0, 0.3847], ["C", "4e", 0.5, 0.1538, 0.6932]], "relaxed_in": "r²SCAN", "starting_structure": "a calculated one from the Materials Project", "slab": {"atoms": 16, "thickness_A": 14.3, "surface_cell": {"a": 3.58, "b": 3.72, "gamma": 90.0}}}, "values": {"mean_surface_energy_J_per_m2": 2.39, "work_function_eV": [2.16, 4.16], "mean_tensile_surface_stress_averaged_over_directions_N_per_m": 1.3, "outer_atoms_move_out_from_slab_middle_A": [{"Y": -0.22}, {"Co": -0.14}]}, "ground_state": {"method": "r²SCAN", "program": "dft", "energy_above_hull_meV_per_atom": 5, "magnetic_order": "none"}, "notes_on_the_results": {"notes": ["The final run, on a finer mesh than the relaxation's, leaves forces of up to 0.10 eV/Å, so the moves are rough.", "Another cut of this face gives 2.54 J/m², as the mean of its two sides."]}, "run_times": {"this_property": ["The learned potential PET-OMat, first guess at the structure, which DFT may not use (4 atoms): 11 s on 4 vCPUs (AMD EPYC).", "The learned potential PET-OMat, screening and relaxations of candidate slabs, 3 runs (at most 112 atoms): from 49 s (1 face) to 3.2 min (12 faces) on 16 vCPUs, summing to 4.9 min.", "r²SCAN relaxation in a fixed cell, 4 runs (cell with vacuum): from 33 s (16 atoms, 110 k-points, 6 steps) to 95 s (32 atoms, 60 k-points, 6 steps) on 16 vCPUs (AMD EPYC), summing to 4.6 min.", "r²SCAN single point (32 atoms, 130 k-points, cell with vacuum): 1.9 min on 16 vCPUs (AMD EPYC).", "r²SCAN single point, 5 runs: from 18 s (8 atoms, 2,470 k-points) to 77 s (24 atoms, 165 k-points, cell with vacuum) on 16 vCPUs (AMD EPYC), summing to 3.8 min.", "r²SCAN single point, 2 runs (4 atoms): 37 s (4,560 k-points) and 57 s (4,290 k-points) on 4 vCPUs (AMD EPYC).", "Together these used 4.2 vCPU-hours.", "These runs were for 4 cuts of its faces together."]}}